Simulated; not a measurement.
{"formula": "Sr2(BO3)Br", "space_group": "P-3m1", "property": "band gap under pressure", "method": {"name": "r²SCAN, from cells of slightly less and more volume with the shape and atoms relaxed, at 0 K", "program": "dft", "known_error": "In our tests of r²SCAN on nine mostly stiff crystals without moments, the gap's dE/d ln V was on average 1.0 eV from the measured one and its dE/dP 7 meV per GPa, though a soft crystal's error per GPa can be many times that."}, "notes": ["The remaining notes are on the crystal's structure and ground state.", "The gap in r²SCAN is typically 20 to 30% too narrow, by our tests."], "caution": "Some of these results are doubtful; see the notes after them.", "structure": {"cell": {"a": 5.305, "c": 10.413}, "sites": [["Sr", "2d", "1/3", "2/3", 0.0713], ["Sr", "2d", "1/3", "2/3", 0.7048], ["B", "2c", 0, 0, 0.1318], ["O", "6i", 0.1503, 0.8497, 0.8693], ["Br", "2d", "1/3", "2/3", 0.3864]], "relaxed_in": "r²SCAN", "starting_structure": "a guess, made by putting other elements into another crystal's structure, and relaxing or resizing it with learned potentials"}, "values": {"gap_slope_with_pressure_meV_per_GPa": 12.3, "gap_slope_with_log_volume_eV": -0.63, "least_direct_gap_slope_with_log_volume_eV": -0.63, "hydrostatic_bulk_modulus_GPa": 50.7}, "ground_state": {"method": "r²SCAN", "program": "dft", "energy_above_hull_meV_per_atom": 0, "band_gap_eV": 3.79, "magnetic_order": "none"}, "notes_on_the_results": {"notes": ["With 2% less and more volume (steps of 0.02 in ln V), and the shape and atoms relaxed, the pressure changes by +1.10 and −0.93 GPa, which is a bulk modulus of 50.7 GPa. Each 1% of volume changes a by 0.20% and c by 0.60%.", "The r²SCAN gap changes by +12 meV when squeezed and by −13 meV when stretched, so dE/d ln V is −0.63 eV and dE/dP is 12.3 meV per GPa.", "The gap stays direct, so the least direct gap has nearly the same slope.", "A slope of under 1 eV in the volume is within the method's error, so even its sign is unsure."]}, "run_times": {"this_property": ["r²SCAN relaxation in a fixed cell, 7 runs (14 atoms, 196 k-points): from 9 s (3 steps) to 13 s (4 steps) on 16 vCPUs (Intel Xeon), summing to 75 s.", "r²SCAN single point with band energies, 3 runs (14 atoms, 75 k-points): from 11 s (bands at 14 k-points) to 14 s (bands at 33 k-points) on 4 vCPUs (Intel Xeon), summing to 38 s.", "Together these used 23 vCPU-minutes."]}}